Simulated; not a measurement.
{"formula": "CrAs4", "space_group": "C2/c", "property": "magnetic ground state among collinear orders", "method": {"name": "r²SCAN", "program": "dft", "known_error": "On metals of V to Ni other than oxides and halides in our tests, it told rightly whether a magnet has a net moment or is an antiferromagnet in 82 of 96, made strong magnets' net moments 14% too large on average, and gave moments to 13 of 22 that have no magnetic order. Its competing phases and elements may have used any of our builds. Put on one zero, their energies agreed within 0.13 meV per atom in nine of ten, but about one magnetic run in fifty ended in another state."}, "notes": ["The moments are spins alone, and a site's is that within a sphere whose radius is about 0.4 of its atom's shortest bond.", "A label such as As1 counts that element's sites, in the structure's order.", "r²SCAN puts the magnetic metals Cr, Fe and Co too low in energy beside many of their compounds, so one that has been made can seem unstable, most of all where that element is among its competing phases.", "Plain r²SCAN's moments in the antiferromagnetic metals that we tested were about right where the measured ones are large, but 1 to 2 μB too high where those are about 2 μB or less. Plain r²SCAN also gives moments, small or large, to many metals that have no magnetic order."], "caution": "Some of these results are doubtful; see the notes after them.", "structure": {"cell": {"a": 5.609, "b": 11.683, "c": 6.691, "beta": 113.17}, "sites": [["Cr", "4e", 0, 0.0773, 0.25], ["As", "8f", 0.2319, 0.2672, 0.8142], ["As", "8f", 0.24, 0.4294, 0.3377]], "relaxed_in": "r²SCAN", "starting_structure": "a calculated one from the Alexandria database"}, "values": {"magnetic_order": "antiferromagnetic", "kind_of_order_is_decided_in_this_method": true, "net_moment_μB_per_formula_unit": 0.0, "site_moments_μB": {"Cr": [2.58, -2.58], "As1": [0.04, -0.04], "As2": [0.09, -0.09]}, "list_of_orders": [{"order": "parallel spins", "energy_meV_per_magnetic_atom": 0}, {"order": "the ground state's order (spins opposed in none of the Cr–Cr pairs at 3.75 Å and half at 5.26 Å)", "energy_meV_per_magnetic_atom": 7.1}, {"order": "spins opposed in none of the Cr–Cr pairs at 3.75 Å and all at 5.26 Å", "energy_meV_per_magnetic_atom": 27}, {"order": "spins opposed in half of the Cr–Cr pairs at 3.75 Å and half at 5.26 Å", "energy_meV_per_magnetic_atom": 75}, {"order": "spins opposed in all of the Cr–Cr pairs at 3.75 Å and all at 5.26 Å", "energy_meV_per_magnetic_atom": 133}]}, "ground_state": {"method": "r²SCAN", "program": "dft", "energy_above_hull_meV_per_atom": 59}, "notes_on_the_results": {"notes": ["By their coarse meshes of k-points, the list's energies can be several meV off.", "Spins are parallel out to 3.80 Å, and opposed in half of the Cr–Cr pairs at 5.29 Å and in all at 5.58 Å.", "This is the lowest state found from 16 collinear starts. The list's distances and energies, per Cr, are from rougher runs with fewer k-points, on the structure relaxed from parallel spins. With the two compared states relaxed and with the full k-points, this state lies 4.9 meV per Cr below parallel spins. The list leaves out further states, from +82 up.", "This order ends lower than in the list, after a relaxation that strains the crystal by up to 1.2%."]}}